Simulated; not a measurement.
{"formula": "LiSr2ReO6", "space_group": "I4/m", "property": "Bader charges", "method": {"name": "r²SCAN, with Bader's analysis of the density", "program": "our DFT code", "known_error": "In our tests on over 100 crystals, our DFT code's and VASP's mean charges of an element differed by 0.01 e in the median, and by about 0.3 e at most, in perchlorates, where our DFT code's match a calculation with all the electrons."}, "notes": ["A Bader charge is not an oxidation state: in a salt it's usually smaller, and in an alloy it also counts how the atoms share the space.", "Our own script averages the atoms' charges, and gives any maximum of the density on a bond between two like atoms of a non-metal or metalloid to those atoms.", "The values leave out spin–orbit coupling.", "The remaining notes are on the crystal's structure and ground state.", "The gap in r²SCAN is typically 20 to 30% too narrow, by our tests."], "values": {"mean_charges_e": {"Li": 0.91, "Sr": 1.65, "Re": 3.09, "O": -1.22}, "mean_basin_volumes_Å3": {"Li": 2.9, "Sr": 15.8, "Re": 8.3, "O": 13.1}}, "structure": {"cell": {"a": 5.527, "c": 7.969}, "sites": [["Li", "2a", 0, 0, 0], ["Sr", "4d", 0, 0.5, 0.25], ["Re", "2b", 0, 0, 0.5], ["O", "4e", 0, 0, 0.2643], ["O", "8h", 0.2245, 0.3033, 0]], "relaxed_in": "r²SCAN", "starting_structure": "a calculated one from the Materials Project"}, "ground_state": {"method": "r²SCAN", "program": "our DFT code", "energy_above_hull_meV_per_atom": 0, "magnetic_order": "none"}, "run_times": {"this_property": ["Our DFT code, r²SCAN single point with Bader charges (10 atoms, 300 k-points): 8 s on 4 vCPUs (AMD EPYC)."]}}